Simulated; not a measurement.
{"material": "amorphous Ti₀.₉Al₀.₁O₁.₆₇N₀.₁₉ on GaN", "family": "amorphous insulators on GaN and silicon carbide", "design": {"channel": "GaN", "host": "Ti", "guest": "Al", "share": 0.1, "nitrogen": 0.1}, "what": "one periodic stack of amorphous Ti₀.₉Al₀.₁O₁.₆₇N₀.₁₉ and GaN(0001), with two interfaces", "formula": "Al4Ga120Ti36H18N128O75", "method": "Quenched from the melt with the learned potential PET-MAD, and partly relaxed in r²SCAN with the channel's inner planes held. The barriers use this stack's line-up, HSE06 edges for the channel, and dielectric-dependent PBE0 edges for the vibrating glass. The channel is two mirrored halves, whose backs are capped with hydrogen and face each other across a gap.", "check_against_measurements": {"summary": "Barriers for holes were compared with 18 photoemission values from three groups, mostly of simple oxides on GaN. A change of insulator within one group's values was 0.63 eV off, against 1.03 eV for predicting no change, but among the metal oxides alone it was hardly better than predicting no change. Barriers for electrons failed the same check (1.6 eV off, no better than no change), and oxynitrides, the interface's own dipole and the other properties are unchecked.", "properties": {"barrier for holes": {"bar": "missed, with an error in a change of 0.63 eV, where 0.5 was allowed and predicting no change gives 1.03", "least_change_taken_as_resolved": "0.65 eV"}}, "failed": {"barrier for electrons": "an error in a change of 1.63 eV, against a bar of 0.50 and 1.60 for predicting no change"}}, "known_limit": "Against 12 measured cases on GaN and SiC, ten of this method's conduction edges were within about 0.8 eV, as often high as low. MgO's was about 3 eV too low, and that of an oxide of Al and Ti 1.5 eV too high. So a change in the barrier for electrons between insulators was no better than predicting none.", "caveats": ["By our own rule, a cell is partly crystallised if its cations' strongest Bragg peak is over half a perfect crystal's. Glassy ones have 0.15 to 0.4 of it, and some lie between.", "The hybrid's gaps of these glasses can miss those of real films by about 2 eV either way. Silica's is 9.9 eV against a measured 8.9 (Afanas'ev and Stesmans, 2000), and MgO's barriers on GaN are 2.3 eV for holes and 0.1 for electrons, against a measured 1.2 and 2.8 (Supardan and colleagues, 2019)."], "why_null": "On GaN, this method put the conduction edge about 3 eV too low for MgO, and 1.5 eV too high for an oxide of Al and Ti, so it gives no barrier for electrons for insulators like those.", "against_photoemission": "This very pair wasn't compared. In the check's TiO₂ on GaN, the insulator's conduction edge over the channel's valence edge is 0.53 eV above one group's measured value, and the barrier for holes is 0.34 eV above one group's measured value. Nitrogen moves the valence edge, and this design may miss by another amount.", "quench_ps": 13.8, "partly_crystallised": false, "strongest_bragg_peak_of_the_cations": 0.276, "barriers_ev": {"electrons": null, "holes": 0.14}, "r2scan_gap_at_one_k_point_ev": 2.271, "largest_force_left_ev_angstrom": 0.37, "structure_from_learned_potential": {"lattice_angstrom": [[9.567, 5.524, 0.0], [-9.567, 5.524, 0.0], [0.0, 0.0, 46.7]], "sites_fractional": [["Ga", 0.9993, 0.5005, 0.601], ["Ga", 0.1563, 0.834, 0.5987], ["Ga", 0.9965, 0.0003, 0.6005], ["Ga", 0.1602, 0.3275, 0.6004], ["Ga", 0.3278, 0.6726, 0.602], ["Ga", 0.3342, 0.1657, 0.6009], ["Ga", 0.4974, 0.4997, 0.5997], ["Ga", 0.6601, 0.8319, 0.6002], ["Ga", 0.4996, 0.0023, 0.6015], ["Ga", 0.6643, 0.3346, 0.6001], ["Ga", 0.8278, 0.6697, 0.6033], ["Ga", 0.8304, 0.1704, 0.5991], ["N", 0.162, 0.668, 0.5868], ["N", 0.3306, 0.9975, 0.5876], ["N", 0.1666, 0.164, 0.5869], ["N", 0.3276, 0.5018, 0.5893], ["N", 0.4952, 0.8338, 0.587], ["N", 0.4976, 0.3335, 0.5862], ["N", 0.6615, 0.6669, 0.5866], ["N", 0.829, 0.0011, 0.5875], ["N", 0.6635, 0.1683, 0.5862], ["N", 0.8326, 0.5035, 0.5885], ["N", 0.9906, 0.8334, 0.5858], ["N", 0.9981, 0.3346, 0.5861], ["Ga", 0.1662, 0.6665, 0.5452], ["Ga", 0.3335, 0.9999, 0.5454], ["Ga", 0.1668, 0.1659, 0.5452], ["Ga", 0.3326, 0.5006, 0.546], ["Ga", 0.4993, 0.8334, 0.5454], ["Ga", 0.4997, 0.3331, 0.5449], ["Ga", 0.6668, 0.6669, 0.5453], ["Ga", 0.8329, 0.9999, 0.5453], ["Ga", 0.666, 0.1667, 0.5449], ["Ga", 0.8336, 0.5012, 0.546], ["Ga", 0.998, 0.833, 0.5448], ["Ga", 0.9999, 0.3338, 0.5448], ["N", 0.0, 0.5, 0.5315], ["N", 0.1667, 0.8333, 0.5315], ["N", 0.0, 0.0, 0.5315], ["N", 0.1667, 0.3333, 0.5315], ["N", 0.3333, 0.6667, 0.5315], ["N", 0.3333, 0.1667, 0.5315], ["N", 0.5, 0.5, 0.5315], ["N", 0.6667, 0.8333, 0.5315], ["N", 0.5, 0.0, 0.5315], ["N", 0.6667, 0.3333, 0.5315], ["N", 0.8333, 0.6667, 0.5315], ["N", 0.8333, 0.1667, 0.5315], ["Ga", 0.0, 0.5, 0.4896], ["Ga", 0.1667, 0.8333, 0.4896], ["Ga", 0.0, 0.0, 0.4896], ["Ga", 0.1667, 0.3333, 0.4896], ["Ga", 0.3333, 0.6667, 0.4896], ["Ga", 0.3333, 0.1667, 0.4896], ["Ga", 0.5, 0.5, 0.4896], ["Ga", 0.6667, 0.8333, 0.4896], ["Ga", 0.5, 0.0, 0.4896], ["Ga", 0.6667, 0.3333, 0.4896], ["Ga", 0.8333, 0.6667, 0.4896], ["Ga", 0.8333, 0.1667, 0.4896], ["N", 0.1667, 0.6667, 0.4759], ["N", 0.3333, 1.0, 0.4759], ["N", 0.1667, 0.1667, 0.4759], ["N", 0.3333, 0.5, 0.4759], ["N", 0.5, 0.8333, 0.4759], ["N", 0.5, 0.3333, 0.4759], ["N", 0.6667, 0.6667, 0.4759], ["N", 0.8333, 1.0, 0.4759], ["N", 0.6667, 0.1667, 0.4759], ["N", 0.8333, 0.5, 0.4759], ["N", 0.0, 0.8333, 0.4759], ["N", 1.0, 0.3333, 0.4759], ["Ga", 0.1667, 0.6667, 0.434], ["Ga", 0.3333, 1.0, 0.434], ["Ga", 0.1667, 0.1667, 0.434], ["Ga", 0.3333, 0.5, 0.434], ["Ga", 0.5, 0.8333, 0.434], ["Ga", 0.5, 0.3333, 0.434], ["Ga", 0.6667, 0.6667, 0.434], ["Ga", 0.8333, 1.0, 0.434], ["Ga", 0.6667, 0.1667, 0.434], ["Ga", 0.8333, 0.5, 0.434], ["Ga", 0.0, 0.8333, 0.434], ["Ga", 1.0, 0.3333, 0.434], ["N", 0.0, 0.5, 0.4203], ["N", 0.1667, 0.8333, 0.4203], ["N", 0.0, 0.0, 0.4203], ["N", 0.1667, 0.3333, 0.4203], ["N", 0.3333, 0.6667, 0.4203], ["N", 0.3333, 0.1667, 0.4203], ["N", 0.5, 0.5, 0.4203], ["N", 0.6667, 0.8333, 0.4203], ["N", 0.5, 0.0, 0.4203], ["N", 0.6667, 0.3333, 0.4203], ["N", 0.8333, 0.6667, 0.4203], ["N", 0.8333, 0.1667, 0.4203], ["Ga", 0.0, 0.5, 0.3783], ["Ga", 0.1667, 0.8333, 0.3783], ["Ga", 0.0, 0.0, 0.3783], ["Ga", 0.1667, 0.3333, 0.3783], ["Ga", 0.3333, 0.6667, 0.3783], ["Ga", 0.3333, 0.1667, 0.3783], ["Ga", 0.5, 0.5, 0.3783], ["Ga", 0.6667, 0.8333, 0.3783], ["Ga", 0.5, 0.0, 0.3783], ["Ga", 0.6667, 0.3333, 0.3783], ["Ga", 0.8333, 0.6667, 0.3783], ["Ga", 0.8333, 0.1667, 0.3783], ["N", 0.1667, 0.6667, 0.3646], ["N", 0.3333, 1.0, 0.3646], ["N", 0.1667, 0.1667, 0.3646], ["N", 0.3333, 0.5, 0.3646], ["N", 0.5, 0.8333, 0.3646], ["N", 0.5, 0.3333, 0.3646], ["N", 0.6667, 0.6667, 0.3646], ["N", 0.8333, 1.0, 0.3646], ["N", 0.6667, 0.1667, 0.3646], ["N", 0.8333, 0.5, 0.3646], ["N", 0.0, 0.8333, 0.3646], ["N", 1.0, 0.3333, 0.3646], ["H", 0.3333, 1.0, 0.3428], ["H", 0.1667, 0.1667, 0.3428], ["H", 0.3333, 0.5, 0.3428], ["H", 0.5, 0.8333, 0.3428], ["H", 0.6667, 0.6667, 0.3428], ["H", 0.6667, 0.1667, 0.3428], ["H", 0.8333, 0.5, 0.3428], ["H", 0.0, 0.8333, 0.3428], ["H", 1.0, 0.3333, 0.3428], ["Ga", 0.0037, 0.5052, 0.0008], ["Ga", 0.1671, 0.8345, 0.0013], ["Ga", 0.0004, 0.002, 0.9988], ["Ga", 0.1674, 0.3339, 0.9988], ["Ga", 0.3367, 0.6704, 1.0], ["Ga", 0.3358, 0.1702, 0.0013], ["Ga", 0.5046, 0.4969, 0.9967], ["Ga", 0.6651, 0.8354, 0.9991], ["Ga", 0.5026, 0.0047, 0.0008], ["Ga", 0.6728, 0.3347, 0.0021], ["Ga", 0.8333, 0.6661, 0.9997], ["Ga", 0.8349, 0.1678, 0.0023], ["N", 0.1715, 0.6709, 0.0148], ["N", 0.3344, 0.0017, 0.0139], ["N", 0.1673, 0.1678, 0.0138], ["N", 0.3382, 0.5008, 0.0111], ["N", 0.5002, 0.8372, 0.014], ["N", 0.5046, 0.3354, 0.014], ["N", 0.6648, 0.6669, 0.0122], ["N", 0.8326, 0.9986, 0.0139], ["N", 0.6684, 0.1668, 0.0149], ["N", 0.8372, 0.5031, 0.0148], ["N", 0.9993, 0.8345, 0.0126], ["N", 0.0027, 0.337, 0.0138], ["Ga", 0.1677, 0.6673, 0.056], ["Ga", 0.3337, 0.0002, 0.0558], ["Ga", 0.1663, 0.1667, 0.0554], ["Ga", 0.3345, 0.4999, 0.0545], ["Ga", 0.5002, 0.8338, 0.0556], ["Ga", 0.5006, 0.3343, 0.0557], ["Ga", 0.6658, 0.6663, 0.0547], ["Ga", 0.8331, 0.999, 0.0555], ["Ga", 0.6667, 0.1665, 0.0564], ["Ga", 0.8343, 0.5008, 0.056], ["Ga", 0.9996, 0.8336, 0.0552], ["Ga", 0.001, 0.3343, 0.0556], ["N", 0.0, 0.5, 0.0693], ["N", 0.1667, 0.8333, 0.0693], ["N", 0.0, 0.0, 0.0693], ["N", 0.1667, 0.3333, 0.0693], ["N", 0.3333, 0.6667, 0.0693], ["N", 0.3333, 0.1667, 0.0693], ["N", 0.5, 0.5, 0.0693], ["N", 0.6667, 0.8333, 0.0693], ["N", 0.5, 0.0, 0.0693], ["N", 0.6667, 0.3333, 0.0693], ["N", 0.8333, 0.6667, 0.0693], ["N", 0.8333, 0.1667, 0.0693], ["Ga", 0.0, 0.5, 0.1112], ["Ga", 0.1667, 0.8333, 0.1112], ["Ga", 0.0, 0.0, 0.1112], ["Ga", 0.1667, 0.3333, 0.1112], ["Ga", 0.3333, 0.6667, 0.1112], ["Ga", 0.3333, 0.1667, 0.1112], ["Ga", 0.5, 0.5, 0.1112], ["Ga", 0.6667, 0.8333, 0.1112], ["Ga", 0.5, 0.0, 0.1112], ["Ga", 0.6667, 0.3333, 0.1112], ["Ga", 0.8333, 0.6667, 0.1112], ["Ga", 0.8333, 0.1667, 0.1112], ["N", 0.1667, 0.6667, 0.1249], ["N", 0.3333, 1.0, 0.1249], ["N", 0.1667, 0.1667, 0.1249], ["N", 0.3333, 0.5, 0.1249], ["N", 0.5, 0.8333, 0.1249], ["N", 0.5, 0.3333, 0.1249], ["N", 0.6667, 0.6667, 0.1249], ["N", 0.8333, 1.0, 0.1249], ["N", 0.6667, 0.1667, 0.1249], ["N", 0.8333, 0.5, 0.1249], ["N", 0.0, 0.8333, 0.1249], ["N", 1.0, 0.3333, 0.1249], ["Ga", 0.1667, 0.6667, 0.1668], ["Ga", 0.3333, 1.0, 0.1668], ["Ga", 0.1667, 0.1667, 0.1668], ["Ga", 0.3333, 0.5, 0.1668], ["Ga", 0.5, 0.8333, 0.1668], ["Ga", 0.5, 0.3333, 0.1668], ["Ga", 0.6667, 0.6667, 0.1668], ["Ga", 0.8333, 1.0, 0.1668], ["Ga", 0.6667, 0.1667, 0.1668], ["Ga", 0.8333, 0.5, 0.1668], ["Ga", 0.0, 0.8333, 0.1668], ["Ga", 1.0, 0.3333, 0.1668], ["N", 0.0, 0.5, 0.1805], ["N", 0.1667, 0.8333, 0.1805], ["N", 0.0, 0.0, 0.1805], ["N", 0.1667, 0.3333, 0.1805], ["N", 0.3333, 0.6667, 0.1805], ["N", 0.3333, 0.1667, 0.1805], ["N", 0.5, 0.5, 0.1805], ["N", 0.6667, 0.8333, 0.1805], ["N", 0.5, 0.0, 0.1805], ["N", 0.6667, 0.3333, 0.1805], ["N", 0.8333, 0.6667, 0.1805], ["N", 0.8333, 0.1667, 0.1805], ["Ga", 0.0, 0.5, 0.2225], ["Ga", 0.1667, 0.8333, 0.2225], ["Ga", 0.0, 0.0, 0.2225], ["Ga", 0.1667, 0.3333, 0.2225], ["Ga", 0.3333, 0.6667, 0.2225], ["Ga", 0.3333, 0.1667, 0.2225], ["Ga", 0.5, 0.5, 0.2225], ["Ga", 0.6667, 0.8333, 0.2225], ["Ga", 0.5, 0.0, 0.2225], ["Ga", 0.6667, 0.3333, 0.2225], ["Ga", 0.8333, 0.6667, 0.2225], ["Ga", 0.8333, 0.1667, 0.2225], ["N", 0.1667, 0.6667, 0.2362], ["N", 0.3333, 1.0, 0.2362], ["N", 0.1667, 0.1667, 0.2362], ["N", 0.3333, 0.5, 0.2362], ["N", 0.5, 0.8333, 0.2362], ["N", 0.5, 0.3333, 0.2362], ["N", 0.6667, 0.6667, 0.2362], ["N", 0.8333, 1.0, 0.2362], ["N", 0.6667, 0.1667, 0.2362], ["N", 0.8333, 0.5, 0.2362], ["N", 0.0, 0.8333, 0.2362], ["N", 1.0, 0.3333, 0.2362], ["H", 0.3333, 1.0, 0.258], ["H", 0.1667, 0.1667, 0.258], ["H", 0.3333, 0.5, 0.258], ["H", 0.5, 0.8333, 0.258], ["H", 0.6667, 0.6667, 0.258], ["H", 0.6667, 0.1667, 0.258], ["H", 0.8333, 0.5, 0.258], ["H", 0.0, 0.8333, 0.258], ["H", 1.0, 0.3333, 0.258], ["O", 0.2016, 0.5661, 0.7922], ["O", 0.267, 0.9188, 0.8639], ["O", 0.3306, 0.2649, 0.6853], ["Ti", 0.5726, 0.1985, 0.7695], ["Al", 0.6887, 0.1726, 0.9435], ["Ti", 0.7435, 0.5968, 0.8664], ["O", 0.0188, 0.0578, 0.8132], ["O", 0.6478, 0.2371, 0.8064], ["Ti", 0.6617, 0.3932, 0.7162], ["O", 0.3567, 0.1763, 0.64], ["O", 0.9676, 0.3753, 0.8562], ["O", 0.4089, 0.1782, 0.7897], ["Ti", 0.3163, 0.0747, 0.6876], ["Ti", 0.8175, 0.9908, 0.6616], ["N", 0.716, 0.4258, 0.8503], ["O", 0.1035, 0.776, 0.7411], ["O", 0.6486, 0.3143, 0.6397], ["Ti", 0.8139, 0.3448, 0.8335], ["O", 0.469, 0.6599, 0.675], ["O", 0.1272, 0.5782, 0.9084], ["O", 0.5769, 0.5811, 0.8675], ["O", 0.3508, 0.3813, 0.9076], ["O", 0.1115, 0.2707, 0.6378], ["N", 0.1225, 0.0018, 0.6874], ["Ti", 0.0551, 0.1859, 0.7769], ["O", 0.5533, 0.2235, 0.6883], ["O", 0.5154, 0.0407, 0.9598], ["Al", 0.3929, 0.2889, 0.9331], ["Ti", 0.6775, 0.188, 0.6643], ["Ti", 0.4936, 0.8551, 0.6676], ["O", 0.645, 0.8335, 0.6404], ["O", 0.832, 0.188, 0.6392], ["O", 0.4331, 0.8125, 0.7064], ["Ti", 0.6896, 0.4733, 0.9419], ["O", 0.8154, 0.005, 0.8619], ["O", 0.9548, 0.1733, 0.9067], ["Ti", 0.2819, 0.0799, 0.8728], ["Ti", 0.6673, 0.674, 0.6655], ["Ti", 0.6595, 0.311, 0.887], ["N", 0.9524, 0.1675, 0.7435], ["O", 0.625, 0.8343, 0.9609], ["O", 0.4834, 0.6983, 0.9099], ["Ti", 0.1144, 0.5308, 0.871], ["Ti", 0.1803, 0.7442, 0.6621], ["Al", 0.9724, 0.8405, 0.6634], ["O", 0.5486, 0.2997, 0.9189], ["O", 0.1631, 0.6248, 0.6944], ["N", 0.8022, 0.8486, 0.685], ["O", 0.803, 0.6252, 0.9613], ["O", 0.7663, 0.2706, 0.9116], ["N", 0.8473, 0.3152, 0.688], ["O", 0.3419, 0.1644, 0.9621], ["O", 0.1677, 0.3968, 0.6831], ["Ti", 0.9968, 0.3407, 0.6621], ["Ti", 0.3013, 0.5729, 0.696], ["O", 0.5084, 0.4145, 0.8143], ["O", 0.0069, 0.4649, 0.7421], ["Ti", 0.5141, 0.8375, 0.9339], ["O", 0.9037, 0.4839, 0.8053], ["O", 0.824, 0.5415, 0.7246], ["O", 0.3076, 0.5349, 0.7322], ["O", 0.7248, 0.2677, 0.7415], ["Ti", 0.5029, 0.2627, 0.8279], ["Ti", 0.889, 0.2871, 0.727], ["O", 0.0321, 0.4933, 0.6401], ["Ti", 0.8645, 0.9868, 0.721], ["Ti", 0.1872, 0.0509, 0.8029], ["Ti", 0.988, 0.1692, 0.9446], ["Ti", 0.495, 0.3394, 0.6604], ["O", 0.0662, 0.6516, 0.8548], ["O", 0.9841, 0.0193, 0.96], ["O", 0.7102, 0.1916, 0.8613], ["O", 0.5134, 0.4869, 0.6391], ["O", 0.1034, 0.8183, 0.637], ["O", 0.4825, 0.2067, 0.8677], ["Ti", 0.0223, 0.4599, 0.7839], ["Ti", 0.4153, 0.5409, 0.888], ["O", 0.7035, 0.3318, 0.9627], ["O", 0.5174, 0.4506, 0.9571], ["O", 0.9771, 0.2871, 0.7952], ["O", 0.5004, 0.552, 0.7713], ["O", 0.9786, 0.9904, 0.6407], ["O", 0.537, 0.0186, 0.6403], ["Ti", 0.5191, 0.8843, 0.741], ["O", 0.695, 0.9237, 0.7373], ["O", 0.5093, 0.0271, 0.7587], ["O", 0.6642, 0.0138, 0.6812], ["O", 0.321, 0.727, 0.6404], ["O", 0.8302, 0.169, 0.9621], ["O", 0.2801, 0.5357, 0.8647], ["O", 0.0107, 0.7207, 0.6845], ["O", 0.0858, 0.9906, 0.8656], ["Ti", 0.1811, 0.6778, 0.9416], ["O", 0.8799, 0.7723, 0.8496], ["O", 0.6161, 0.4895, 0.6886], ["O", 0.0418, 0.5564, 0.9631], ["O", 0.2919, 0.0957, 0.9129], ["O", 0.1827, 0.8492, 0.9604], ["O", 0.3198, 0.051, 0.7245], ["Ti", 0.0153, 0.6316, 0.718], ["O", 0.2988, 0.1658, 0.835], ["Ti", 0.133, 0.1791, 0.6711], ["Ti", 0.3307, 0.9966, 0.9412], ["Ti", 0.1267, 0.9549, 0.7345], ["O", 0.3478, 0.8654, 0.9211], ["O", 0.2493, 0.3467, 0.7779], ["Ti", 0.3441, 0.5723, 0.7698], ["O", 0.3375, 0.6943, 0.96], ["O", 0.1297, 0.8703, 0.8113], ["O", 0.6516, 0.0112, 0.9159], ["O", 0.1434, 0.3132, 0.9597], ["O", 0.7549, 0.5275, 0.9022], ["O", 0.3234, 0.9088, 0.674], ["O", 0.4411, 0.7601, 0.7687], ["Al", 0.935, 0.9666, 0.8469], ["Ti", 0.7877, 0.1133, 0.8873], ["N", 0.9576, 0.1332, 0.6863], ["Ti", 0.4304, 0.3724, 0.7779], ["Ti", 0.0864, 0.8188, 0.8483], ["O", 0.9355, 0.891, 0.7358], ["N", 0.8078, 0.6935, 0.6424], ["O", 0.5433, 0.3433, 0.7481], ["N", 0.1506, 0.0765, 0.7655]]}, "structure_after_r2scan": {"lattice_angstrom": [[9.567, 5.524, 0.0], [-9.567, 5.524, 0.0], [0.0, 0.0, 46.7]], "sites_fractional": [["Ga", 0.9989, 0.5002, 0.6009], ["Ga", 0.1576, 0.8352, 0.5994], ["Ga", 0.9941, 0.9991, 0.5992], ["Ga", 0.1606, 0.3273, 0.6017], ["Ga", 0.3276, 0.6738, 0.6026], ["Ga", 0.3338, 0.1672, 0.6003], ["Ga", 0.5002, 0.5004, 0.6003], ["Ga", 0.6627, 0.8334, 0.5994], ["Ga", 0.4995, 0.0018, 0.6004], ["Ga", 0.6638, 0.3333, 0.5998], ["Ga", 0.831, 0.6692, 0.6026], ["Ga", 0.8299, 0.1702, 0.5989], ["N", 0.1625, 0.6688, 0.5872], ["N", 0.331, 0.9988, 0.5875], ["N", 0.1654, 0.1648, 0.587], ["N", 0.3291, 0.5024, 0.5903], ["N", 0.4955, 0.8327, 0.5869], ["N", 0.4983, 0.3345, 0.5859], ["N", 0.6641, 0.6678, 0.5868], ["N", 0.828, 0.0022, 0.5864], ["N", 0.6635, 0.1678, 0.5858], ["N", 0.8322, 0.5019, 0.5881], ["N", 0.9927, 0.8332, 0.5855], ["N", 0.9995, 0.3342, 0.5865], ["Ga", 0.1663, 0.6668, 0.5454], ["Ga", 0.3333, 1.0, 0.5454], ["Ga", 0.1668, 0.1665, 0.5453], ["Ga", 0.3327, 0.5006, 0.5464], ["Ga", 0.4992, 0.8331, 0.5453], ["Ga", 0.5, 0.3335, 0.5448], ["Ga", 0.6671, 0.6668, 0.5453], ["Ga", 0.8325, 0.0003, 0.5448], ["Ga", 0.6662, 0.1668, 0.5447], ["Ga", 0.8334, 0.5008, 0.5458], ["Ga", 0.9985, 0.8328, 0.5447], ["Ga", 0.0003, 0.3337, 0.5451], ["N", 0.0, 0.5, 0.5315], ["N", 0.1667, 0.8333, 0.5315], ["N", 0.0, 0.0, 0.5315], ["N", 0.1667, 0.3333, 0.5315], ["N", 0.3333, 0.6667, 0.5315], ["N", 0.3333, 0.1667, 0.5315], ["N", 0.5, 0.5, 0.5315], ["N", 0.6667, 0.8333, 0.5315], ["N", 0.5, 0.0, 0.5315], ["N", 0.6667, 0.3333, 0.5315], ["N", 0.8333, 0.6667, 0.5315], ["N", 0.8333, 0.1667, 0.5315], ["Ga", 0.0, 0.5, 0.4896], ["Ga", 0.1667, 0.8333, 0.4896], ["Ga", 0.0, 0.0, 0.4896], ["Ga", 0.1667, 0.3333, 0.4896], ["Ga", 0.3333, 0.6667, 0.4896], ["Ga", 0.3333, 0.1667, 0.4896], ["Ga", 0.5, 0.5, 0.4896], ["Ga", 0.6667, 0.8333, 0.4896], ["Ga", 0.5, 0.0, 0.4896], ["Ga", 0.6667, 0.3333, 0.4896], ["Ga", 0.8333, 0.6667, 0.4896], ["Ga", 0.8333, 0.1667, 0.4896], ["N", 0.1667, 0.6667, 0.4759], ["N", 0.3333, 1.0, 0.4759], ["N", 0.1667, 0.1667, 0.4759], ["N", 0.3333, 0.5, 0.4759], ["N", 0.5, 0.8333, 0.4759], ["N", 0.5, 0.3333, 0.4759], ["N", 0.6667, 0.6667, 0.4759], ["N", 0.8333, 1.0, 0.4759], ["N", 0.6667, 0.1667, 0.4759], ["N", 0.8333, 0.5, 0.4759], ["N", 0.0, 0.8333, 0.4759], ["N", 1.0, 0.3333, 0.4759], ["Ga", 0.1667, 0.6667, 0.434], ["Ga", 0.3333, 1.0, 0.434], ["Ga", 0.1667, 0.1667, 0.434], ["Ga", 0.3333, 0.5, 0.434], ["Ga", 0.5, 0.8333, 0.434], ["Ga", 0.5, 0.3333, 0.434], ["Ga", 0.6667, 0.6667, 0.434], ["Ga", 0.8333, 1.0, 0.434], ["Ga", 0.6667, 0.1667, 0.434], ["Ga", 0.8333, 0.5, 0.434], ["Ga", 0.0, 0.8333, 0.434], ["Ga", 1.0, 0.3333, 0.434], ["N", 0.0, 0.5, 0.4203], ["N", 0.1667, 0.8333, 0.4203], ["N", 0.0, 0.0, 0.4203], ["N", 0.1667, 0.3333, 0.4203], ["N", 0.3333, 0.6667, 0.4203], ["N", 0.3333, 0.1667, 0.4203], ["N", 0.5, 0.5, 0.4203], ["N", 0.6667, 0.8333, 0.4203], ["N", 0.5, 0.0, 0.4203], ["N", 0.6667, 0.3333, 0.4203], ["N", 0.8333, 0.6667, 0.4203], ["N", 0.8333, 0.1667, 0.4203], ["Ga", 0.0, 0.5, 0.3783], ["Ga", 0.1667, 0.8333, 0.3783], ["Ga", 0.0, 0.0, 0.3783], ["Ga", 0.1667, 0.3333, 0.3783], ["Ga", 0.3333, 0.6667, 0.3783], ["Ga", 0.3333, 0.1667, 0.3783], ["Ga", 0.5, 0.5, 0.3783], ["Ga", 0.6667, 0.8333, 0.3783], ["Ga", 0.5, 0.0, 0.3783], ["Ga", 0.6667, 0.3333, 0.3783], ["Ga", 0.8333, 0.6667, 0.3783], ["Ga", 0.8333, 0.1667, 0.3783], ["N", 0.1667, 0.6667, 0.3646], ["N", 0.3333, 1.0, 0.3646], ["N", 0.1667, 0.1667, 0.3646], ["N", 0.3333, 0.5, 0.3646], ["N", 0.5, 0.8333, 0.3646], ["N", 0.5, 0.3333, 0.3646], ["N", 0.6667, 0.6667, 0.3646], ["N", 0.8333, 1.0, 0.3646], ["N", 0.6667, 0.1667, 0.3646], ["N", 0.8333, 0.5, 0.3646], ["N", 0.0, 0.8333, 0.3646], ["N", 1.0, 0.3333, 0.3646], ["H", 0.3333, 1.0, 0.3428], ["H", 0.1667, 0.1667, 0.3428], ["H", 0.3333, 0.5, 0.3428], ["H", 0.5, 0.8333, 0.3428], ["H", 0.6667, 0.6667, 0.3428], ["H", 0.6667, 0.1667, 0.3428], ["H", 0.8333, 0.5, 0.3428], ["H", 0.0, 0.8333, 0.3428], ["H", 1.0, 0.3333, 0.3428], ["Ga", 0.0045, 0.5027, 0.001], ["Ga", 0.1678, 0.831, 0.001], ["Ga", 0.0011, 0.9993, 0.9993], ["Ga", 0.1682, 0.3316, 0.9995], ["Ga", 0.3381, 0.6674, 0.0006], ["Ga", 0.335, 0.1661, 0.0009], ["Ga", 0.5055, 0.4932, 0.9966], ["Ga", 0.6661, 0.8327, 0.9994], ["Ga", 0.5026, 0.0022, 0.0014], ["Ga", 0.6734, 0.3312, 0.0025], ["Ga", 0.8334, 0.6623, 0.9995], ["Ga", 0.8358, 0.1653, 0.0029], ["N", 0.1728, 0.6686, 0.015], ["N", 0.3341, 0.9988, 0.0141], ["N", 0.1683, 0.1653, 0.014], ["N", 0.3399, 0.4982, 0.0116], ["N", 0.5013, 0.8352, 0.0143], ["N", 0.5044, 0.3315, 0.0139], ["N", 0.6655, 0.6635, 0.0122], ["N", 0.8334, 0.9959, 0.0143], ["N", 0.669, 0.164, 0.0154], ["N", 0.8378, 0.5005, 0.0149], ["N", 0.9997, 0.831, 0.0126], ["N", 0.0033, 0.335, 0.0142], ["Ga", 0.1678, 0.6672, 0.056], ["Ga", 0.3335, 1.0, 0.0558], ["Ga", 0.1665, 0.1664, 0.0555], ["Ga", 0.3347, 0.4995, 0.0546], ["Ga", 0.5003, 0.8337, 0.0557], ["Ga", 0.5003, 0.3337, 0.0555], ["Ga", 0.6659, 0.6658, 0.0546], ["Ga", 0.8331, 0.9987, 0.0557], ["Ga", 0.6667, 0.1662, 0.0566], ["Ga", 0.8345, 0.5007, 0.056], ["Ga", 0.9996, 0.8331, 0.0551], ["Ga", 0.001, 0.3343, 0.0557], ["N", 0.0, 0.5, 0.0693], ["N", 0.1667, 0.8333, 0.0693], ["N", 0.0, 0.0, 0.0693], ["N", 0.1667, 0.3333, 0.0693], ["N", 0.3333, 0.6667, 0.0693], ["N", 0.3333, 0.1667, 0.0693], ["N", 0.5, 0.5, 0.0693], ["N", 0.6667, 0.8333, 0.0693], ["N", 0.5, 0.0, 0.0693], ["N", 0.6667, 0.3333, 0.0693], ["N", 0.8333, 0.6667, 0.0693], ["N", 0.8333, 0.1667, 0.0693], ["Ga", 0.0, 0.5, 0.1112], ["Ga", 0.1667, 0.8333, 0.1112], ["Ga", 0.0, 0.0, 0.1112], ["Ga", 0.1667, 0.3333, 0.1112], ["Ga", 0.3333, 0.6667, 0.1112], ["Ga", 0.3333, 0.1667, 0.1112], ["Ga", 0.5, 0.5, 0.1112], ["Ga", 0.6667, 0.8333, 0.1112], ["Ga", 0.5, 0.0, 0.1112], ["Ga", 0.6667, 0.3333, 0.1112], ["Ga", 0.8333, 0.6667, 0.1112], ["Ga", 0.8333, 0.1667, 0.1112], ["N", 0.1667, 0.6667, 0.1249], ["N", 0.3333, 1.0, 0.1249], ["N", 0.1667, 0.1667, 0.1249], ["N", 0.3333, 0.5, 0.1249], ["N", 0.5, 0.8333, 0.1249], ["N", 0.5, 0.3333, 0.1249], ["N", 0.6667, 0.6667, 0.1249], ["N", 0.8333, 1.0, 0.1249], ["N", 0.6667, 0.1667, 0.1249], ["N", 0.8333, 0.5, 0.1249], ["N", 0.0, 0.8333, 0.1249], ["N", 1.0, 0.3333, 0.1249], ["Ga", 0.1667, 0.6667, 0.1668], ["Ga", 0.3333, 1.0, 0.1668], ["Ga", 0.1667, 0.1667, 0.1668], ["Ga", 0.3333, 0.5, 0.1668], ["Ga", 0.5, 0.8333, 0.1668], ["Ga", 0.5, 0.3333, 0.1668], ["Ga", 0.6667, 0.6667, 0.1668], ["Ga", 0.8333, 1.0, 0.1668], ["Ga", 0.6667, 0.1667, 0.1668], ["Ga", 0.8333, 0.5, 0.1668], ["Ga", 0.0, 0.8333, 0.1668], ["Ga", 1.0, 0.3333, 0.1668], ["N", 0.0, 0.5, 0.1805], ["N", 0.1667, 0.8333, 0.1805], ["N", 0.0, 0.0, 0.1805], ["N", 0.1667, 0.3333, 0.1805], ["N", 0.3333, 0.6667, 0.1805], ["N", 0.3333, 0.1667, 0.1805], ["N", 0.5, 0.5, 0.1805], ["N", 0.6667, 0.8333, 0.1805], ["N", 0.5, 0.0, 0.1805], ["N", 0.6667, 0.3333, 0.1805], ["N", 0.8333, 0.6667, 0.1805], ["N", 0.8333, 0.1667, 0.1805], ["Ga", 0.0, 0.5, 0.2225], ["Ga", 0.1667, 0.8333, 0.2225], ["Ga", 0.0, 0.0, 0.2225], ["Ga", 0.1667, 0.3333, 0.2225], ["Ga", 0.3333, 0.6667, 0.2225], ["Ga", 0.3333, 0.1667, 0.2225], ["Ga", 0.5, 0.5, 0.2225], ["Ga", 0.6667, 0.8333, 0.2225], ["Ga", 0.5, 0.0, 0.2225], ["Ga", 0.6667, 0.3333, 0.2225], ["Ga", 0.8333, 0.6667, 0.2225], ["Ga", 0.8333, 0.1667, 0.2225], ["N", 0.1667, 0.6667, 0.2362], ["N", 0.3333, 1.0, 0.2362], ["N", 0.1667, 0.1667, 0.2362], ["N", 0.3333, 0.5, 0.2362], ["N", 0.5, 0.8333, 0.2362], ["N", 0.5, 0.3333, 0.2362], ["N", 0.6667, 0.6667, 0.2362], ["N", 0.8333, 1.0, 0.2362], ["N", 0.6667, 0.1667, 0.2362], ["N", 0.8333, 0.5, 0.2362], ["N", 0.0, 0.8333, 0.2362], ["N", 1.0, 0.3333, 0.2362], ["H", 0.3333, 1.0, 0.258], ["H", 0.1667, 0.1667, 0.258], ["H", 0.3333, 0.5, 0.258], ["H", 0.5, 0.8333, 0.258], ["H", 0.6667, 0.6667, 0.258], ["H", 0.6667, 0.1667, 0.258], ["H", 0.8333, 0.5, 0.258], ["H", 0.0, 0.8333, 0.258], ["H", 1.0, 0.3333, 0.258], ["O", 0.2641, 0.5588, 0.7855], ["O", 0.2723, 0.8876, 0.8644], ["O", 0.3407, 0.2799, 0.687], ["Ti", 0.6319, 0.191, 0.7669], ["Al", 0.6882, 0.1621, 0.9443], ["Ti", 0.7361, 0.5649, 0.8672], ["O", 0.9674, 0.0061, 0.8254], ["O", 0.6819, 0.2166, 0.8074], ["Ti", 0.7147, 0.3955, 0.7092], ["O", 0.3622, 0.1896, 0.6391], ["O", 0.9712, 0.3323, 0.8601], ["O", 0.4689, 0.1852, 0.7856], ["Ti", 0.3033, 0.0857, 0.6915], ["Ti", 0.8226, 0.9918, 0.6617], ["N", 0.7314, 0.4043, 0.8508], ["O", 0.1327, 0.7504, 0.7494], ["O", 0.6461, 0.3045, 0.639], ["Ti", 0.8334, 0.3255, 0.8345], ["O", 0.4668, 0.6384, 0.6697], ["O", 0.1378, 0.555, 0.9103], ["O", 0.5678, 0.548, 0.8674], ["O", 0.3494, 0.3672, 0.9087], ["O", 0.1221, 0.2808, 0.6401], ["N", 0.1215, 0.0313, 0.6814], ["Ti", 0.1449, 0.2152, 0.7658], ["O", 0.5464, 0.2137, 0.6872], ["O", 0.5152, 0.0363, 0.9611], ["Al", 0.3998, 0.2816, 0.9337], ["Ti", 0.6591, 0.1684, 0.6638], ["Ti", 0.5071, 0.8403, 0.6631], ["O", 0.6507, 0.8346, 0.6398], ["O", 0.8265, 0.1833, 0.639], ["O", 0.4483, 0.795, 0.702], ["Ti", 0.6915, 0.4604, 0.9422], ["O", 0.7935, 0.9529, 0.8737], ["O", 0.9633, 0.1651, 0.9081], ["Ti", 0.2976, 0.0554, 0.8718], ["Ti", 0.6848, 0.6612, 0.6652], ["Ti", 0.6626, 0.2875, 0.8868], ["N", 0.0457, 0.1815, 0.7322], ["O", 0.6274, 0.8232, 0.9613], ["O", 0.4879, 0.6847, 0.91], ["Ti", 0.1129, 0.4967, 0.8734], ["Ti", 0.1968, 0.7721, 0.6655], ["Al", 0.9834, 0.8505, 0.6622], ["O", 0.5491, 0.2797, 0.9195], ["O", 0.1836, 0.6389, 0.6942], ["N", 0.8165, 0.8481, 0.6844], ["O", 0.8026, 0.6137, 0.9614], ["O", 0.7729, 0.2616, 0.9128], ["N", 0.8333, 0.3218, 0.6888], ["O", 0.3359, 0.1527, 0.9616], ["O", 0.1423, 0.3961, 0.6875], ["Ti", 0.9781, 0.3382, 0.662], ["Ti", 0.3177, 0.5768, 0.6942], ["O", 0.5407, 0.4006, 0.8134], ["O", 0.0499, 0.4631, 0.7397], ["Ti", 0.515, 0.8223, 0.934], ["O", 0.9538, 0.448, 0.8063], ["O", 0.8588, 0.5413, 0.7253], ["O", 0.3627, 0.5343, 0.727], ["O", 0.8026, 0.2379, 0.7479], ["Ti", 0.5216, 0.2395, 0.8246], ["Ti", 0.9437, 0.2783, 0.7224], ["O", 0.0211, 0.4873, 0.6398], ["Ti", 0.9187, 0.9869, 0.7172], ["Ti", 0.1305, 0.0186, 0.8168], ["Ti", 0.9907, 0.1644, 0.9458], ["Ti", 0.5001, 0.3322, 0.6596], ["O", 0.0572, 0.6119, 0.8574], ["O", 0.9872, 0.0136, 0.9607], ["O", 0.7152, 0.1679, 0.8628], ["O", 0.536, 0.4902, 0.6389], ["O", 0.115, 0.8322, 0.6378], ["O", 0.4923, 0.1804, 0.866], ["Ti", 0.078, 0.4538, 0.7803], ["Ti", 0.4157, 0.5247, 0.8884], ["O", 0.7057, 0.3229, 0.9635], ["O", 0.5188, 0.4388, 0.9574], ["O", 0.0599, 0.2857, 0.7877], ["O", 0.5732, 0.5644, 0.7698], ["O", 0.9542, 0.9765, 0.6376], ["O", 0.5341, 0.0104, 0.6393], ["Ti", 0.572, 0.8986, 0.7322], ["O", 0.7578, 0.9574, 0.7336], ["O", 0.5382, 0.0285, 0.7487], ["O", 0.6573, 0.0056, 0.6814], ["O", 0.3273, 0.7394, 0.641], ["O", 0.8302, 0.1605, 0.9632], ["O", 0.2814, 0.5154, 0.8645], ["O", 0.0372, 0.7453, 0.6878], ["O", 0.0959, 0.9662, 0.867], ["Ti", 0.1864, 0.6671, 0.9418], ["O", 0.8812, 0.7425, 0.8582], ["O", 0.6496, 0.4907, 0.6871], ["O", 0.044, 0.5502, 0.9633], ["O", 0.2963, 0.0741, 0.9115], ["O", 0.1864, 0.84, 0.9606], ["O", 0.2852, 0.0476, 0.7293], ["Ti", 0.0475, 0.6374, 0.7199], ["O", 0.3092, 0.138, 0.8334], ["Ti", 0.1434, 0.2125, 0.6756], ["Ti", 0.3347, 0.9868, 0.9411], ["Ti", 0.1434, 0.9263, 0.7514], ["O", 0.3513, 0.8504, 0.9221], ["O", 0.3345, 0.3537, 0.7666], ["Ti", 0.417, 0.5824, 0.7641], ["O", 0.3414, 0.6841, 0.9608], ["O", 0.1031, 0.8375, 0.8159], ["O", 0.6495, 0.0048, 0.9187], ["O", 0.1445, 0.3113, 0.9607], ["O", 0.7503, 0.5069, 0.9029], ["O", 0.3268, 0.9346, 0.6783], ["O", 0.5059, 0.7706, 0.7595], ["Al", 0.9173, 0.9228, 0.8585], ["Ti", 0.7908, 0.0981, 0.8901], ["N", 0.94, 0.1431, 0.6858], ["Ti", 0.5076, 0.3791, 0.7737], ["Ti", 0.0862, 0.7856, 0.8523], ["O", 0.9815, 0.8816, 0.7352], ["N", 0.8237, 0.6885, 0.6424], ["O", 0.6153, 0.3341, 0.7454], ["N", 0.1526, 0.0589, 0.7786]]}, "definitions": "The barrier for holes is the channel's valence edge less the insulator's, and that for electrons is the insulator's conduction edge less the channel's. By our own rule, the glass's valence edge passes over one filled level for every 20 anions, which in oxides usually puts it 0.2 to 0.7 eV under the highest, and with nitrogen can put it further. Its conduction edge passes over up to as many empty levels that are spread over fewer than ten atoms.", "run_times": ["r²SCAN and HSE06 on the channel's crystal (4 atoms): 11 s on 16 vCPUs (Intel Xeon).", "melt, quench and vibrations of the glass with PET-MAD, 6 runs (108 atoms): 2,006 to 2,192 s each on 4 vCPUs (AMD EPYC).", "r²SCAN relaxation of the glass in the DFT code, 6 runs (108 atoms): 226 to 893 s each on 16 vCPUs (AMD EPYC, Intel Xeon).", "levels of the glass in the DFT code, once with HSE06 and twice with dielectric-dependent PBE0, 6 runs (108 atoms): 317 to 508 s each on 16 vCPUs (AMD EPYC).", "melt and quench of the insulator on the channel with PET-MAD, 10 runs (291 atoms): 757 to 1,896 s each on 16 vCPUs (AMD EPYC, Intel Xeon).", "r²SCAN relaxation of the stack in the DFT code, 10 runs (381 atoms): 476 to 1,617 s each on 16 vCPUs (Intel Xeon)."]}